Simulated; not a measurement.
{"title": "A matched pair for the selective deposition of Mo: Mo(CO)₆, with BuSH as the inhibitor, on Mo(110) and on SiO₂", "precursor": "Mo(CO)₆ [hexacarbonylmolybdenum]", "inhibitor": "BuSH [butanethiol]", "co-reactant": "H₂ [hydrogen]", "series": ["Selective deposition: each precursor, after BuSH [butanethiol], on two surfaces. The first is bare Mo(110), and the second is amorphous SiO₂ with 4.1 OH per nm²", "Selective deposition: Mo(CO)₆ [hexacarbonylmolybdenum], after each inhibitor, on two surfaces. The first is bare Mo(110), and the second is amorphous SiO₂ with 4.1 OH per nm²"], "method": "Plane-wave PAW DFT, on periodic slabs. Learned potentials quenched any glass and proposed the poses and paths, and r²SCAN+rVV10 refined the lowest, so it gives the structures, bond lengths and charges. The other functionals' energies are single points on those structures, with hybrids only where the slab has a gap. A lower pose or path may exist, and only a few sorts of first reaction were searched. On a layer those were up to three sorts at what is left of the surface, and one attack on the inhibitor.", "known_errors": "Such calculations failed our test of whether they predict a measured selectivity. A kinetic rule, which we fixed beforehand, turned their energies into a call of growth on one surface, on the other, or with no selectivity. It was right for 22 of 50 published cases (44%), where always saying “no selectivity” is right for 25. Of the 25 selective cases it got 6 and had 3 backwards, and it called 9 of the other 25 selective. Where all the functionals agreed it was right for 19 of 38. On 24 further cases it got 11, as does that same guess. This tests the slabs, the energies and that rule together, and says nothing of any one energy's accuracy. The simpler comparisons of rates that are given here weren't tested themselves, and neither they nor the methods' agreement should be read as a forecast of whether or where a film grows. Each surface is one small, ideal patch, which is taken to stay as it is. A rate is that of the most reactive site that was found, however scarce, so a face with few such sites can seem as reactive as one with many. Steps, grain boundaries, dirt, later reactions, the precursor's decomposition in the gas and the growth of nuclei are left out, so a ratio of first steps' rates isn't a film's selectivity. This method's transition states missed our check against measurements: r²SCAN+rVV10 put 18 of 19, mostly of small molecules on silicon and metals, lower against the gas than experiments do, and was off by 0.38 eV on average (76% of their mean size, or 3.7 decades in a rate at 250 °C), and rev-vdW-DF2 by 0.30 eV (59%). A second check judged r²SCAN+rVV10's mean errors by pass marks that we fixed beforehand. Its measurements are mostly of small molecules, and its desorptions mostly of weakly bound ones, near 200 K. The 55 free-energy barriers to desorption from metals were 22% off, mostly too high, which passes, but is no better than guessing one value for all (rev-vdW-DF2 was 30% off, mostly too low, and misses). Without Au and Ag r²SCAN+rVV10's error is 32%, which would miss. The 31 on bare oxides and graphite were 18% off, which passes (rev-vdW-DF2 was 29% off, and misses). The 20 prefactors of desorption were 1.5 decades off, mostly too high, which only just passes, but is no better than guessing one value for all. The 16 free-energy barriers to a first reaction on metals were 26% off, mostly too low, which misses (rev-vdW-DF2 was 26% off, mostly too low, and misses). The 14 free-energy barriers to a layer's decomposition on metals were 51% off, mostly too high, which misses, and is no better than guessing one value for all (rev-vdW-DF2 was 50% off, and misses). The worst was four times too high, in a perfect layer that left its fragments no free site, and 3 more layers gave no value. The 10 chances that a precursor reacts at a collision were 4.2 decades off, too high in 8, which misses, and is no better than guessing one value for all (rev-vdW-DF2 was 4.0 decades off, too high in 8, and misses). About half of those references are our estimates from the dose that saturates a face, whereas the calculation is for its best site. The 12 chances that H₂ or CH₄ reacts at a collision with a metal were 1.6 decades off, too high in 12, which passes (rev-vdW-DF2 was 1.0 decades off, too high in 10, and passes). The 43 full layers' densities were 27% off, which misses. On metals the outcome was right for 42 of 43 molecules that react on heating, and 18 of 27 that leave whole, which misses. Another 5 of its slowest cases hadn't ended. No rate was checked for a precursor of Mo, Ru or Hf, on a native oxide, or for any precursor on a layer. The SiO₂ slab isn't in its lowest form. The values here count from the slab as it was prepared, unless they say otherwise.", "definitions": "Energies are electronic ones, in eV, with no zero-point term. A binding energy, a top and a reaction energy count from the surface and the molecule apart, and are negative where they lie lower. A reaction's top is its highest saddle, or what stands in for one, and its products may lie higher still. Its barrier is that top above the whole molecule's bound state, as it's given. No barrier was searched between that state and the gas or a path's start, so the desorption barrier is taken as the binding's size. A reaction's values are those of the site where its path was followed, and its product may lie lower at another. A table of the fastest reaction's rates takes each method's own fastest at each temperature. But on a layer each reaction's way in from the gas was followed too, and gives the top where it's the harder step. A layer's loss counts from the intact layer, with any co-reactant apart. It's that of one of the better-held molecules, so a weaker one may go sooner, and the last ones later. A method that has no value for it is given r²SCAN+rVV10's in the fates. Those and the uptakes are a freshly dosed layer's, before any co-reactant. A star marks what is bound to the surface, and ·H a molecule or ligand that has taken up a hydrogen.", "rates": {"about": "Rates are by transition-state theory, from each named method's energies on r²SCAN+rVV10's structures, with a value for each temperature. The spread is the range of the methods' logarithms. rev-vdW-DF2 and optB88-vdW are close kin, so their agreement shows little. Gases are ideal, with their translation, rigid rotation, symmetry number and spin. Calculated vibrations are r²SCAN+rVV10's harmonic ones, of the whole molecule and of the surface's light atoms that it engages. A small imaginary one counts as real, and any under 50 cm⁻¹ is raised to that. Estimated vibrations come from a rule of ours, which turns a gas's rigid motions into soft vibrations and is fitted to calculated ones, so their prefactors are only typical ones. On 919 calculated states, most of them outside that fit, it misses the free energy's thermal part by 12% on average (about 13-fold in a rate at 280 °C), and by far more with bulky ligands, so it's shifted to match a like calculated state where there is one. For a bulky precursor that is bonded or reacting on an insulator's layer, that shift instead comes from fits of ours to how tightly its structure is held, made on about 4,000 calculated states. With each face left out in turn, they miss those states' thermal part by 5% on average (about threefold in a rate at 250 °C). They're less sure in the most crowded states, and at a top that is no saddle. On a conductor's layer the same fits are used, and are less sure, since they were made on insulators. They're corrected there by half of their mean miss on the clean face, for that precursor or else for others. Every site is taken to cover 0.2 nm², to match the calculated one, to ignore its neighbours and to trap each molecule that strikes it while it's empty. Desorption follows from that by detailed balance. “At once” marks a constant over kT/h, about 10¹³ s⁻¹, where this theory fails and no spread is given. A reaction's rate is how fast an unreacted site is converted for good, if that were its only reaction. A product can fall back until its by-product leaves, or until a further step uses it up, which is assumed to take a second. Only the time that a site spends unreacted is counted, so a rate can exceed that step's. A layer's group that leaves as a molecule counts as lost only once it's in the gas. An H atom that splits off an arriving molecule on a metal is assumed not to return. The rate includes the wait for a molecule, so it can't exceed the collisions, and methods that all reach that limit may still differ on the barrier. Tunnelling, other conformers and a weakly bound molecule's free gliding are left out, so the spread isn't the whole error. These are single steps on an ideal face, and not rates of growth.", "celsius": [150, 250, 350], "pressures_Pa": {"precursor": 10, "inhibitor": 100, "co-reactant": 100}}, "surfaces": {"Mo(110)": {"is": "bare Mo(110)", "work_function_eV": {"r²SCAN+rVV10": 4.74}}, "SiO₂": {"is": "amorphous SiO₂ with 4.1 OH per nm²", "note": "This is one patch of 1.5 nm² of one glass, whose sites differ from each other and from other patches'. It has strained small rings, and hollows about 5 Å deep.", "slab's_band_edges_from_the_vacuum_eV": {"r²SCAN+rVV10": {"highest_filled": -8.15, "lowest_empty": -1.93}, "HSE06-D3(BJ)": {"highest_filled": -9.09, "lowest_empty": -1.75}}}}, "precursor_on_the_clean_surfaces": {"Mo(110)": {"cell": "1.12 nm², 64 atoms before the gas, 3×3 k-points and 540 eV", "doubts": ["Some of these results are doubtful; see the notes after them."], "whole_molecule": {"held_by": "9 bonds between its C and the face's Mo, 4 bonds between its Mo and the face's Mo and 5 bonds between its O and the face's Mo", "shortest_distances_Å": {"its C to the face's Mo": 2.02, "its Mo to the face's Mo": 2.69, "its O to the face's Mo": 2.12}, "its_most_stretched_bond": "Mo–C, by 22%", "bader_charge_of_the_bound_molecule_e": -3.18, "binding_energy_eV": {"r²SCAN+rVV10": -5.35, "rev-vdW-DF2": -4.77, "optB88-vdW": -4.51, "spread": "0.84 eV (16%)"}, "vibrations": "calculated", "desorption": {"log10_prefactor_per_second_at_250_C": 20.0, "log10_rate_constant_per_second": {"r²SCAN+rVV10": [-44.3, -32.0, -23.7], "rev-vdW-DF2": [-37.4, -26.4, -19.0], "optB88-vdW": [-34.3, -23.9, -16.9], "spread": [10.0, 8.1, 6.8]}}}, "fastest_reaction_by_r²SCAN+rVV10_at_250_C": {"equation": "Mo(CO)₆ → Mo(CO)₅* + CO*", "doubts": ["Some of these results are doubtful; see the notes after them."], "sort": "scission of its Mo–CO bond", "lengths_at_its_top_Å": {"Mo–C, parting": 2.7}, "bader_charge_of_the_gas's_atoms_at_its_end_e": -3.06, "reaction_energy_eV": {"r²SCAN+rVV10": -5.92, "rev-vdW-DF2": -5.3, "optB88-vdW": -5.03, "spread": "0.89 eV (15%)"}, "vibrations": "calculated", "log10_prefactor_per_second_at_250_C": 12.5, "notes_on_the_results": {"doubts": ["One of its bonds parts where no saddle was located, so its saddle is that of another stage.", "Its reaction energy is that of a lower form of the product, to which no way was calculated."]}}, "notes_on_the_results": {"doubts": ["The bound molecule has a bond far longer than in the gas (Mo–C, by 22%), so it's only loosely called whole."]}}, "SiO₂": {"cell": "1.45 nm², 101 atoms before the gas, 1×1 k-points and 540 eV", "whole_molecule": {"held_by": "2 hydrogen bonds between its O and the face's H", "shortest_distances_Å": {"its O to the face's H": 1.9}, "bader_charge_of_the_bound_molecule_e": 0.0, "binding_energy_eV": {"r²SCAN+rVV10": -0.76, "rev-vdW-DF2": -0.64, "optB88-vdW": -0.95, "HSE06-D3(BJ)": -0.89, "ωB97M-V": -0.78, "spread": "0.31 eV (41%)"}, "vibrations": "calculated", "desorption": {"log10_prefactor_per_second_at_250_C": 17.6, "log10_rate_constant_per_second": {"r²SCAN+rVV10": [9.9, 11.4, 12.3], "rev-vdW-DF2": [11.3, 12.5, "at once"], "optB88-vdW": [7.5, 9.5, 10.8], "HSE06-D3(BJ)": [8.3, 10.1, 11.3], "ωB97M-V": [9.6, 11.1, 12.2], "spread": [3.8, 3.0, null]}}}, "fastest_reaction_by_r²SCAN+rVV10_at_250_C": {"equation": "Mo(CO)₆ → Mo(CO)₅* + CO", "sort": "loss of its CO to the gas", "lengths_at_its_top_Å": {"Mo–C, parting": 3.02, "Mo–O, forming": 2.88}, "reaction_energy_with_the_by_product_in_the_gas_eV": {"r²SCAN+rVV10": 0.25, "rev-vdW-DF2": 0.41, "optB88-vdW": 0.06, "HSE06-D3(BJ)": 0.16, "ωB97M-V": 0.05, "spread": "0.36 eV (144%)"}, "desorption_barrier_of_the_by_product_eV": {"r²SCAN+rVV10": 0.11, "rev-vdW-DF2": 0.09, "optB88-vdW": 0.14, "HSE06-D3(BJ)": 0.12, "ωB97M-V": 0.11, "spread": "0.05 eV (45%)"}, "vibrations": "calculated", "log10_prefactor_per_second_at_250_C": 13.3}}}, "inhibitor_on_the_clean_surfaces": {"Mo(110)": {"cell": "1.12 nm², 64 atoms before the gas, 3×3 k-points and 510 eV", "whole_molecule": {"held_by": "2 bonds between its S and the face's Mo", "shortest_distances_Å": {"its S to the face's Mo": 2.42}, "bader_charge_of_the_bound_molecule_e": -0.24, "binding_energy_eV": {"r²SCAN+rVV10": -2.05, "rev-vdW-DF2": -1.85, "optB88-vdW": -1.84, "spread": "0.21 eV (10%)"}, "vibrations": "calculated", "desorption": {"log10_prefactor_per_second_at_250_C": 18.1, "log10_rate_constant_per_second": {"r²SCAN+rVV10": [-5.5, -0.9, 2.1], "rev-vdW-DF2": [-3.1, 1.0, 3.7], "optB88-vdW": [-2.9, 1.1, 3.8], "spread": [2.6, 2.0, 1.7]}}}, "fastest_reaction_by_r²SCAN+rVV10_at_250_C": {"equation": "BuSH → SBu* + H*, by S–H scission", "sort": "scission of its S–H bond", "lengths_at_its_top_Å": {"S–H, parting": 1.41}, "bader_charge_of_the_gas's_atoms_at_its_end_e": -1.1, "vibrations": "calculated", "log10_prefactor_per_second_at_250_C": 12.3}, "other_reactions": [{"equation": "BuSH → C₄H₉S* + H*"}, {"equation": "BuSH → C₄H₉S* + H*, by C–H scission"}]}, "SiO₂": {"cell": "1.45 nm², 101 atoms before the gas, 1×1 k-points and 540 eV", "whole_molecule": {"held_by": "2 hydrogen bonds between its S and the face's H", "shortest_distances_Å": {"its S to the face's H": 2.17}, "bader_charge_of_the_bound_molecule_e": 0.09, "binding_energy_eV": {"r²SCAN+rVV10": -0.94, "rev-vdW-DF2": -0.9, "optB88-vdW": -1.14, "HSE06-D3(BJ)": -1.03, "ωB97M-V": -0.94, "spread": "0.24 eV (26%)"}, "vibrations": "calculated", "desorption": {"log10_prefactor_per_second_at_250_C": 17.4, "log10_rate_constant_per_second": {"r²SCAN+rVV10": [7.6, 9.5, 10.8], "rev-vdW-DF2": [8.1, 9.9, 11.1], "optB88-vdW": [5.2, 7.5, 9.1], "HSE06-D3(BJ)": [6.5, 8.6, 10.0], "ωB97M-V": [7.6, 9.5, 10.8], "spread": [2.9, 2.4, 2.0]}}}, "fastest_reaction_by_r²SCAN+rVV10_at_250_C": {"equation": "OH* + BuSH → SBu* + H₂O", "sort": "condensation of its S–H with the face's O–H group", "lengths_at_its_top_Å": {"S–H, parting": 1.68, "Si–O, parting": 1.74, "H–O, forming": 1.16, "Si–S, forming": 2.47}, "desorption_barrier_of_the_by_product_eV": {"r²SCAN+rVV10": 0.2, "rev-vdW-DF2": 0.06, "optB88-vdW": 0.13, "HSE06-D3(BJ)": 0.06, "ωB97M-V": 0.17, "spread": "0.14 eV (70%)"}, "vibrations": "calculated", "log10_prefactor_per_second_at_250_C": 11.9}, "other_reactions": [{"equation": "BuSH → SBu* + H*, by S–H scission, opening one of the face's Si–O bonds", "notes_on_the_results": {"doubts": ["At 250 °C its product mostly falls back.", "A path with a saddle 0.12 eV lower was passed over, for its poorer product or its other stages."]}}]}}, "inhibitor_layers": {"Mo(110)": {"form": "a layer of C₄H₉S from BuSH, held by S–Mo bonds (BuSH → C₄H₉S* + ½ H₂)", "molecules_in_the_cell": 9, "molecules_per_nm2": 5.9, "height_Å": 7.8, "bonds_to_the_face": {"S–Mo": {"for_each_molecule": 3.0, "mean_Å": 2.52}}, "share_of_the_face_hidden_from_above": 1.0, "widest_opening_from_above_Å": 0.0, "widest_opening_with_one_missing_Å": 0.5, "energy_of_adding_the_first_eV": {"r²SCAN+rVV10": -3.02, "rev-vdW-DF2": -2.81, "optB88-vdW": -2.8, "spread": "0.22 eV (7%)"}, "loss_by_heat": {"equation": "C₄H₉S* → C₄H₉* + S*", "doubts": ["Some of these results are doubtful; see the notes after them."], "reaction_energy_eV": {"r²SCAN+rVV10": -0.21, "rev-vdW-DF2": -0.24, "optB88-vdW": -0.14, "spread": "0.10 eV (48%)"}, "vibrations": "calculated and estimated", "notes_on_the_results": {"doubts": ["By r²SCAN+rVV10 at 250 °C its product mostly falls back, so its rate of crossing is an upper limit on its decomposing by this path.", "In C₄H₉S* → C₄H₉* + S* nothing was followed to the gas. Its products were reached by no joined path, and may still lie far above their lowest places. So the molecule may decompose nearly as fast as it crosses that top.", "Its reaction energy is that of a lower form of the product, to which no way was calculated.", "The layer is crowded, in that its weakest molecule gains 0.7 eV less than a lone one in r²SCAN+rVV10. Any one molecule's loss can relieve that, so a fast loss may only thin the layer."]}}, "loss_by_H₂": {"equation": "C₄H₉S* + H₂ → BuSH + H*", "doubts": ["Some of these results are doubtful; see the notes after them."], "reaction_energy_with_the_by_product_in_the_gas_eV": {"r²SCAN+rVV10": 1.88, "rev-vdW-DF2": 1.78, "optB88-vdW": 2.0, "spread": "0.22 eV (12%)"}, "vibrations": "calculated", "log10_rate_per_molecule_per_second": {"r²SCAN+rVV10": [-17.1, -10.2, -5.9], "rev-vdW-DF2": [-13.7, -7.8, -4.8], "optB88-vdW": [-15.5, -9.7, -6.6], "spread": [3.4, 2.4, 1.8]}, "notes_on_the_results": {"doubts": ["Its path passes through a minimum at -1.18 eV in r²SCAN+rVV10, and its rate includes the wait there, with another state's vibrations standing in for that minimum's.", "Its saddle is that of one stage of the reaction, and wasn't joined to the reactants and the product, so a higher one may lie on the way.", "The saddle relaxes back to a split H₂, whose energy is known only in r²SCAN+rVV10. The other methods' rates shift that by their median difference in 35 like losses on this face.", "This is of H₂'s binding. No bound state of the whole molecule was found.", "The layer is crowded, in that its weakest molecule gains 0.7 eV less than a lone one in r²SCAN+rVV10. Any one molecule's loss can relieve that, so a fast loss may only thin the layer."]}}}, "SiO₂": {"form": "a layer of C₄H₉S from BuSH, held by S–Si bonds, in place of some of the face's OH (BuSH + OH* → C₄H₉S* + H₂O)", "molecules_in_the_cell": 5, "molecules_per_nm2": 3.4, "height_Å": 3.5, "bonds_to_the_face": {"S–Si": {"for_each_molecule": 1.0, "mean_Å": 2.11}}, "share_of_the_face_hidden_from_above": 0.94, "widest_opening_from_above_Å": 1.6, "widest_opening_with_one_missing_Å": 2.4, "face's_protons_left_in_the_cell": {"O–H": 1}, "energy_of_adding_the_first_eV": {"r²SCAN+rVV10": 0.24, "rev-vdW-DF2": 0.19, "optB88-vdW": 0.06, "HSE06-D3(BJ)": 0.06, "ωB97M-V": 0.2, "spread": "0.18 eV (75%)"}, "notes_on_the_results": {"doubts": ["By r²SCAN+rVV10 this form wouldn't be taken up in 100 s at 100 Pa and then stay for a second, between 100 and 300 °C, so the layer may not form.", "At 200 °C, with the inhibitor at 100 Pa and what it gives off at 0.1 Pa, this layer's free energy is about 1.7 eV a cell above that of the clean face, by r²SCAN+rVV10 and a lone molecule's thermal terms. So it would fill only with more of the inhibitor, or less of that gas."]}}}, "precursor_on_a_full_layer": {"Mo(110)": {"note": "These take the layer as given, though r²SCAN+rVV10 doesn't show it to stay at 150 or 250 or 350 °C.", "cell": "1.54 nm², with 214 atoms in the slab and its layer, 2×2 k-points and a cutoff of 540 eV", "whole_molecule": {"held_by": "no bond or hydrogen bond, going by distances", "shortest_distances_Å": {"its O to an inhibitor's H": 2.63}, "height_of_its_Mo_above_the_undisturbed_layer's_highest_heavy_atom_Å": 3.9, "bader_charge_of_the_bound_molecule_e": -0.09, "binding_energy_eV": {"r²SCAN+rVV10": -0.4, "rev-vdW-DF2": -0.31, "optB88-vdW": -0.49, "spread": "0.18 eV (45%)"}, "vibrations": "estimated", "desorption": {"log10_rate_constant_per_second": {"r²SCAN+rVV10": ["at once", "at once", "at once"], "rev-vdW-DF2": ["at once", "at once", "at once"], "optB88-vdW": [11.9, 12.8, "at once"]}}}, "fastest_reaction_by_r²SCAN+rVV10_at_250_C": {"doubts": ["Its top is a structure with the precursor's bonds to the surface held as at the start of the learned potential's path, which was the highest point on its way in.", "Its way in between the inhibitors wasn't followed all the way from the gas, and may have a higher point.", "Some of these results are doubtful; see the notes after them."], "sort": "scission of its Mo–CO bond", "vibrations": "estimated", "log10_prefactor_per_second_at_250_C": 7.0, "notes_on_the_results": {"doubts": ["A constrained structure stands in for its transition state, so its rate is rough.", "The search moved inhibitors by up to 2.6 Å across the face, and the energies include that. No barrier to those moves was calculated, so the layer may block more than this shows.", "Other bonds changed too, or an inhibitor was pushed up, and the energies include that."]}}}, "SiO₂": "It wasn't calculated, since this layer isn't shown to stay at any of these temperatures, by any of the methods."}, "precursor_on_a_layer_with_one_molecule_missing": {"Mo(110)": {"note": "These take the layer as given, though r²SCAN+rVV10 doesn't show it to stay at 150 or 250 or 350 °C.", "cell": "1.54 nm², with 200 atoms in the slab and its layer, 2×2 k-points and a cutoff of 540 eV", "whole_molecule": {"held_by": "no bond or hydrogen bond, going by distances", "shortest_distances_Å": {"its O to an inhibitor's H": 2.54}, "height_of_its_Mo_above_the_undisturbed_layer's_highest_heavy_atom_Å": 2.2, "bader_charge_of_the_bound_molecule_e": -0.15, "binding_energy_eV": {"r²SCAN+rVV10": -0.51, "rev-vdW-DF2": -0.27, "optB88-vdW": -0.49, "spread": "0.24 eV (47%)"}, "vibrations": "estimated", "desorption": {"log10_prefactor_per_second_at_250_C": 16.4, "log10_rate_constant_per_second": {"r²SCAN+rVV10": [11.7, 12.6, "at once"], "rev-vdW-DF2": ["at once", "at once", "at once"], "optB88-vdW": [11.9, 12.8, "at once"]}}}}, "SiO₂": "It wasn't calculated, since this layer isn't shown to stay at any of these temperatures, by any of the methods."}, "comparison": {"about": "These are calculated steps on ideal slabs, and no forecast of whether or where a film grows, even where the methods agree. A rule that we built on such steps called 22 of 50 published cases of selective deposition rightly (44%), where always saying “no selectivity” gets 25. What follows comes from the same states as the rates above. The precursor's uptake is how often an empty site gains it for at least a second. Where the bound molecule stays that long, every collision is assumed to count, less any that a calculated saddle before that state turns back. Otherwise it's the collisions times the chance of its likeliest reaction that leaves its central atom there. It has a range where a product can fall back or carry that atom off, or where the whole molecule, if it ignored its neighbours, would fill most sites but leaves within a second, as the further step that uses that state up takes a second or no time. Where r²SCAN+rVV10 has a by-product leave within that second, its calculated exit is the further step, and gives no range. By our own criterion the inhibitor stays where a lone molecule takes the layer's form within 100 s at 100 Pa, and then can't return to the gas within a second. A form that loses an H to a metal, or an acidic one to a bare metallic nitride's N or a metal's adsorbed O (whose hop to the metal is assumed), stays instead unless it's over 0.2 eV uphill in free energy, with that H adsorbed or gone as H₂ at 0.1 Pa, and always where we lack the H's energy. The layer is then taken to be complete, unless heat removes one of its molecules, or takes one over the top of a scission on a metal (other than a β hydrogen's), within a second, which may only thin it, and the precursor then has no rate. Nor has it where a form that wouldn't last crosses such a top, or loses one of two fragments other than H, sooner than it returns to the gas. Otherwise, where no form stays the surface is taken to be clean, though a few molecules may still break there, and where only another form does, whose layer wasn't calculated, the precursor has no rate. A layer is full by our own cut-off on what a further molecule gains, and a missing molecule's site is as it was before the inhibitor came. Further bonds, cross-links and reactions of a molecule's leftover ligands are left out, and only a few sorts of loss were searched. A form that has given off a by-product is assumed not to return, though on a hydroxylated oxide it might, by taking a neighbouring OH's proton.", "the_inhibitor's_fate": {"Mo(110)": {"r²SCAN+rVV10": ["thins or decomposes", "thins or decomposes", "thins or decomposes"], "rev-vdW-DF2": ["thins or decomposes", "thins or decomposes", "thins or decomposes"], "optB88-vdW": ["thins or decomposes", "thins or decomposes", "thins or decomposes"]}, "SiO₂": {"r²SCAN+rVV10": ["reacts too slowly to stay", "reacts too slowly to stay", "reacts too slowly to stay"], "rev-vdW-DF2": ["reacts too slowly to stay", "reacts too slowly to stay", "reacts too slowly to stay"], "optB88-vdW": ["reacts too slowly to stay", "reacts too slowly to stay", "reacts too slowly to stay"], "HSE06-D3(BJ)": ["reacts too slowly to stay", "reacts too slowly to stay", "reacts too slowly to stay"], "ωB97M-V": ["reacts too slowly to stay", "reacts too slowly to stay", "reacts too slowly to stay"]}}, "log10_of_the_precursor's_uptake_on_Mo(110)_over_that_on_SiO₂": {"without the inhibitor": {"r²SCAN+rVV10": [9.9, 8.8, 8.1], "rev-vdW-DF2": [11.6, 10.3, 9.3], "optB88-vdW": [7.1, 6.6, 6.2], "spread": [4.5, 3.7, 3.1]}}, "at_250_C": {"without the inhibitor": "By r²SCAN+rVV10, on Mo(110) the precursor binds by 5.4 eV and stays, and is assumed to be taken up at every collision, which is an upper limit, as any barrier on its way in is left out. On Mo(110) its bound state already has a bond far longer than in the gas, and so is partly reacted. On SiO₂ the precursor is taken up by reacting (Mo(CO)₆ → Mo(CO)₅* + CO), at about 10^-5 s⁻¹. Its calculated uptake is at least tenfold faster on Mo(110) by all 3 methods."}}, "run_times": {"about": "Measured hours of all the calculations that this pair draws on, most of which other records share. A card is a GPU.", "programs": ["dft", "dft", "PET-MAD-S 1.6.0", "dft-python", "simple-dftd3 1.7"], "r²SCAN+rVV10": {"core_hours": 1510.91}, "rev-vdW-DF2": {"core_hours": 265.12}, "optB88-vdW": {"core_hours": 236.68}, "HSE06-D3(BJ)": {"core_hours": 0.18, "card_hours": 0.11}, "ωB97M-V": {"core_hours": 0.58, "card_hours": 0.2}, "searches, and other runs": {"core_hours": 712.82, "card_hours": 0.23}}}